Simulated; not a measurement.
{"formula": "GdBi2O4F", "space_group": "P4/mmm", "property": "refractive index and optical absorption", "method": {"name": "r²SCAN by independent particles, moved to HSE06's gap, without excitons, local fields, phonons or spin–orbit coupling", "program": "dft", "known_error": "We have no test on magnets, and in our tests on 54 other crystals with direct gaps over 1.2 eV, it missed the refractive index measured below the gap by 3% on average."}, "notes": ["In a magnet one shift for all transitions is crude, and those within an ion's own shell, which colour many such crystals, are missing. If p, d or f levels of Bi form a band edge, spin–orbit coupling mixes them, which can brighten a weak or forbidden transition, though not one that parity forbids, and can shrink the spread between polarisations. r²SCAN misplaces the f levels of Gd, so the transitions from or to them are unreliable.", "Spin–orbit coupling, which is left out, narrows the band gap by an estimated 0.11 eV, and may move the onsets by as much.", "The onsets share the error of HSE06's gap. In our tests on 150 semiconductors to which it gave 1 to 4 eV, HSE06 missed the measured gap by 0.3 eV on average, and was up to about 1 eV too narrow in ionic ones.", "The remaining notes are on the crystal's structure and ground state.", "The gap in r²SCAN is typically 20 to 30% too narrow, by our tests.", "With spin–orbit coupling a gap in r²SCAN is usually too narrow, so it needn't be nearer the real one than the gap without.", "r²SCAN can choose the wrong magnetic order, or give one to a crystal that really has none."], "values": {"refractive_index_at_long_wavelengths": 2.14, "electronic_permittivity": 4.59, "refractive_index_at_589_nm": 2.22, "refractive_index_at_589_nm_by_polarisation": {"across c": 2.2, "along c": 2.25}, "birefringence_at_long_wavelengths": 0.01, "birefringence_at_589_nm": 0.045, "abbe_number": null, "onset_of_direct_absorption_at_1_per_μm_eV": 2.84, "onset_above_band_gap_eV": 0.6, "onset_of_direct_absorption_at_10_per_μm_eV": 4.39, "direct_absorption_at_589_nm_per_μm": 0, "efficiency_of_an_ideal_solar_cell_0.5_μm_thick_by_direct_absorption_percent": 4.8}, "structure": {"cell": {"a": 3.827, "c": 8.59}, "sites": [["Gd", "1a", 0, 0, 0], ["Bi", "2h", 0.5, 0.5, 0.2962], ["O", "4i", 0, 0.5, 0.1662], ["F", "1b", 0, 0, 0.5]], "relaxed_in": "r²SCAN", "starting_structure": "a calculated one from the Open Quantum Materials Database"}, "ground_state": {"method": "r²SCAN", "program": "dft", "energy_above_hull_meV_per_atom": 40, "magnetic_order": "antiferromagnetic"}, "notes_on_the_results": {"notes": ["Every transition is moved up by 0.99 eV, which makes the least direct gap 2.47 eV, as in HSE06. The band gap in HSE06 is 2.24 eV, and without phonons nothing is absorbed between the two.", "The transition across r²SCAN's least direct gap is forbidden or nearly so: its Kane energy 2|p|²/m is under 0.01 eV. The first transition at that point whose mean Kane energy is 1 eV or more lies 0.31 eV higher.", "Direct absorption that is under 1 per μm, but can still matter in a thick piece, begins at the least direct gap of 2.47 eV.", "Some polarisation reaches 1 per μm at 2.79 eV, and at 3.15 eV all of them do, a spread of 0.36 eV. By axis, it is first reached at 3.15 eV across c and 2.79 eV along c.", "Up to 9 eV, the mean ε₂, smoothed by 0.1 eV, has peaks of 7.0 at 6.7 eV and 7.8 at 8.0 eV.", "The mean index rises by 0.0709 from 656 to 486 nm, for an Abbe number of 17.2, which doesn't count, since the crystal absorbs at or near those wavelengths.", "Sunlight (AM1.5G) offers 10.0 mA/cm² above the band gap of 2.24 eV, of which a film 500 nm thick on a mirror, with no reflection at its front, absorbs 2.7 by direct transitions. With only the radiative loss of a perfect absorber with that gap, a film's efficiency would be 4.8%."]}, "run_times": {"this_property": ["HSE06 single point with band energies (16 atoms, 32 k-points, bands at 3 k-points, spin-polarised): 40 s on 16 vCPUs (Intel Xeon).", "r²SCAN single point with independent-particle optics (16 atoms, 147 k-points, 156 bands, k·p interpolation between the k-points, spin-polarised): 2.4 min on 4 vCPUs (Intel Xeon).", "r²SCAN single point with independent-particle optics (16 atoms, 147 k-points, 1 k-point for the optics, 46 empty bands, spin-polarised): 44 s on 4 vCPUs (Intel Xeon).", "Together these used 23 vCPU-minutes."]}}